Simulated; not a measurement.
{"formula": "Co2B", "space_group": "I4/mcm", "property": "dilute substitutional solute", "of": {"solute": "Cu"}, "method": {"name": "r²SCAN supercell, relaxed in a fixed cell and corrected for its strain", "program": "dft", "known_error": "In pure non-magnetic metals, plain r²SCAN missed 22 measured heats of solution by 0.13 eV on average and up to 0.5, 32 changes of volume by 0.6 Å³ and up to 3.8, with transition metals' the worst, and 18 bindings with a vacancy by 0.07 eV and up to 0.2, and all three heats at saturation were 0.3 to 0.7 eV too high; no compound was checked; no magnet was checked in this functional."}, "notes": ["One atom of Cu took the place of one of Co or B in a ferromagnetic supercell of 96 atoms that repeats every 9.8 Å, and the atoms were relaxed in the fixed cell. Each of two unlike sites was calculated.", "No site between the atoms was calculated. Each relaxation kept its starting symmetry, so a lower form with less would have been missed. Zero-point motion and the entropy of vibrations are left out.", "The remaining notes are on the crystal's structure and ground state.", "r²SCAN puts the magnetic metals Cr, Fe and Co too low in energy beside many of their compounds, so one that has been made can seem unstable, most of all where that element is among its competing phases.", "r²SCAN can give a metal moments that are too large, or that the real one lacks, and can choose the wrong order."], "values": {"replaces": "Co", "heat_of_solution_from_its_element_eV": 0.74, "chemical_potential_of_the_replaced_atom_for_that_heat_from_its_element_eV": 0.0, "heat_of_solution_at_saturation_eV": 0.74, "change_of_volume_Å3_per_solute_atom": 0.8}, "structure": {"cell": {"a": 4.92, "c": 4.26}, "sites": [["Co", "8h", 0.1689, 0.6689, 0], ["B", "4a", 0, 0, 0.25]], "relaxed_in": "r²SCAN", "starting_structure": "a measured one from the Crystallography Open Database"}, "ground_state": {"method": "r²SCAN", "program": "dft", "energy_above_hull_meV_per_atom": 9, "magnetic_order": "ferromagnetic"}, "notes_on_the_results": {"notes": ["Its heat of solution on Co is 0.74 eV, counted from fcc Cu (space group Fm-3m). That is for the growth of the host that favours the solute most, with a chemical potential, counted from the element at 0 K, of 0.00 eV for Co, in equilibrium with solid CoB from the Materials Project. It would be 2.39 eV on B, in the growth that favours each. None of the compounds of Cu that were calculated would form first in that growth, so the heat at saturation is the same. The higher that is, the less dissolves.", "Relaxing moves the nearest atoms: 4 B by 0.04 Å outwards on average; 3 Co by 0.03 Å outwards on average. By the cell's stress and the host's bulk modulus, each atom of Cu would swell the crystal by 0.8 Å³, or 9% of a mean atom's volume. The Cu has next to no moment. It changes the crystal's net moment by −2.17 μB."]}, "run_times": {"this_property": ["Choice of a supercell: 2 s on 16 vCPUs (Intel Xeon).", "r²SCAN single point, 8 runs (spin-polarised): from 36 s (6 atoms, 3,200 k-points) to 11 min (96 atoms, 200 k-points) on 16 vCPUs (AMD EPYC), summing to 20 min.", "r²SCAN single point (96 atoms, 200 k-points, spin-polarised): 11 min on 32 vCPUs (AMD EPYC).", "r²SCAN relaxation in a fixed cell, 4 runs (96 atoms, 16 k-points, spin-polarised): from 92 s (6 steps) to 2.8 min (5 steps) on 16 vCPUs (AMD EPYC), summing to 8.4 min.", "Together these used 13 vCPU-hours.", "Its runs, timed or not, include those on the perfect crystal, but not any shared ones behind its elements' energies and its competing phases."]}}